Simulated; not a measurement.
{"formula": "Sr3ZrSi2O9", "space_group": "P2_1/c", "property": "relaxed structure and formation energy", "method": {"name": "r²SCAN", "program": "dft", "known_error": "On oxides and halides in our tests, it missed measured formation enthalpies by 0.07 eV per atom and volumes by 1% on average. Its competing phases and elements may have used any of our builds. Put on one zero, their energies agreed within 0.13 meV per atom in nine of ten, but about one magnetic run in fifty ended in another state."}, "notes": ["A learned potential took the relaxation's first steps, and DFT finished it. No distortion of lower symmetry was looked for, except any that an order of spins or orbitals brings, so the crystal may be unstable against one.", "The hull is built from a list of measured and predicted phases of these elements, in the same method. Most of those were relaxed by a learned potential and then loosely by DFT, which in a few left the potential's cell as it was.", "In our tests the cohesive energies of 22 transition metals missed by 0.4 eV per atom on average, and a compound carries its elements' errors in proportion.", "A label such as Sr1 counts that element's sites, in the structure's order.", "Our list of phases has no other structure of this formula, so none was compared.", "The gap in r²SCAN is typically 20 to 30% too narrow, by our tests."], "values": {"formation_energy_eV_per_atom": -3.379, "energy_above_hull_meV_per_atom": 0, "cohesive_energy_eV_per_atom": 6.44, "band_gap_eV": 5.15, "gap_is_direct": false, "least_direct_gap_eV": 5.23, "density_g_per_cm3": 4.27, "volume_Å3_per_atom": 14.36, "magnetic_order": "none", "dimensions_of_bonding": 3, "is_polar": false, "nearest_neighbours_Å": {"Si–O": 1.61, "Zr–O": 1.98, "Sr–O": 2.46}, "neighbours": {"Sr1 and Sr3": "7 O at 2.46 to 2.84 Å", "Sr2": "8 O at 2.47 to 2.98 Å", "Zr": "6 O at 1.98 to 2.23 Å [ZrO₆ octahedron, uneven bonds, angles 79 to 101°]", "Si1 and Si2": "4 O at 1.61 to 1.68 Å [SiO₄ tetrahedron, angles 101 to 115°]", "O1 and O3": "1 Si at 1.62 to 1.63 Å, 1 Zr at 2.18 to 2.23 Å (Si–O–Zr 122 to 147°) and 2 Sr at 2.66 to 2.78 Å", "O2": "2 Zr at 2.10 Å (101° apart) and 2 Sr at 2.52 and 2.56 Å", "O4, O7 and O9": "1 Si at 1.61 to 1.62 Å and 3 Sr at 2.46 to 2.74 Å", "O5": "1 Si at 1.62 Å, 1 Zr at 2.18 Å (Si–O–Zr 139°) and 2 Sr at 2.63 and 2.98 Å", "O6": "1 Zr at 1.98 Å and 3 Sr (1 at 2.47, 1 at 2.48 and 1 at 2.55 Å)", "O8": "2 Si at 1.67 and 1.68 Å (150° apart) and 2 Sr at 2.62 and 2.84 Å"}, "shortest_distances_of_other_pairs_Å": {"Sr–Si": 3.11, "Si–Si": 3.23, "Zr–Zr": 3.25, "Zr–Si": 3.39, "Sr–Zr": 3.46, "Sr–Sr": 3.57}, "lowest_mixture_of_other_formulas": [{"formula": "SrSiO3", "space_group": "C2/c", "share_of_atoms": 0.429, "formation_energy_eV_per_atom": -3.271, "structure_is_from": "the Materials Project"}, {"formula": "Sr2SiO4", "space_group": "P2_1/c", "share_of_atoms": 0.333, "formation_energy_eV_per_atom": -3.296, "structure_is_from": "the Materials Project"}, {"formula": "Sr2Zr7O16", "space_group": "R-3", "share_of_atoms": 0.238, "formation_energy_eV_per_atom": -3.688, "structure_is_from": "the Materials Project"}], "energy_above_that_mixture_meV_per_atom": -1}, "structure": {"cell": {"a": 7.597, "b": 10.368, "c": 10.943, "beta": 91.24}, "sites": [["Sr", "4e", 0.1182, 0.1594, 0.0804], ["Sr", "4e", 0.3688, 0.0796, 0.3856], ["Sr", "4e", 0.3697, 0.6841, 0.4053], ["Zr", "4e", 0.1192, 0.5582, 0.1122], ["Si", "4e", 0.1679, 0.6271, 0.6897], ["Si", "4e", 0.4069, 0.137, 0.7966], ["O", "4e", 0.0821, 0.5074, 0.7628], ["O", "4e", 0.0889, 0.1104, 0.5078], ["O", "4e", 0.1061, 0.7302, 0.2334], ["O", "4e", 0.1462, 0.6014, 0.5453], ["O", "4e", 0.3147, 0.0051, 0.7486], ["O", "4e", 0.3259, 0.6118, 0.0176], ["O", "4e", 0.359, 0.2368, 0.2154], ["O", "4e", 0.3797, 0.6132, 0.7315], ["O", "4e", 0.3813, 0.1646, 0.9401]], "relaxed_in": "r²SCAN", "before_relaxation": {"source": "a guess, made by putting other elements into another crystal's structure, and relaxing or resizing it with learned potentials", "space_group": "P2_1/c", "cell": {"a": 7.614, "b": 10.394, "c": 10.931, "beta": 91.3}, "sites": [["Sr", "4e", 0.1195, 0.1595, 0.0797], ["Sr", "4e", 0.3681, 0.0789, 0.3848], ["Sr", "4e", 0.3686, 0.6864, 0.4055], ["Zr", "4e", 0.1201, 0.5562, 0.1133], ["Si", "4e", 0.1668, 0.6289, 0.6887], ["Si", "4e", 0.4075, 0.1382, 0.797], ["O", "4e", 0.0808, 0.5095, 0.7615], ["O", "4e", 0.0876, 0.11, 0.5067], ["O", "4e", 0.106, 0.7289, 0.233], ["O", "4e", 0.1457, 0.6031, 0.5445], ["O", "4e", 0.3158, 0.0058, 0.7508], ["O", "4e", 0.326, 0.61, 0.0188], ["O", "4e", 0.3596, 0.2368, 0.2143], ["O", "4e", 0.3791, 0.6147, 0.7305], ["O", "4e", 0.3813, 0.1683, 0.9397]]}}, "notes_on_the_results": {"notes": ["Through its 7 O, Sr1 shares edges with 5 Sr, 1 Zr and 1 Si, and corners with 1 Sr, 2 Zr and 4 Si. Through its 8 O, Sr2 shares edges with 6 Sr, 3 Zr and 3 Si. Through its 7 O, Sr3 shares edges with 5 Sr, 1 Zr and 2 Si, and corners with 1 Sr, 1 Zr and 3 Si. Through its 6 O, Zr shares edges with 5 Sr and 1 Zr, and corners with 3 Sr and 3 Si. Through its 4 O, Si1 shares edges with 3 Sr, and corners with 3 Sr, 2 Zr and 1 Si (Si–O–Si 150°). Through its 4 O, Si2 shares edges with 3 Sr, and corners with 4 Sr, 1 Zr and 1 Si (Si–O–Si 150°).", "The formation energy is relative to fcc Sr (ferromagnetic in r²SCAN, unlike the real metal; the moments lower that metal by about 8 meV per Sr atom), ω-Zr (lower in r²SCAN than its usual form), diamond Si and O₂ molecules.", "The relaxed crystal is itself among the listed phases, one built by analogy with a form of Ca₃ZrSi₂O₉.", "No moments survive from a start with parallel spins.", "The band gap is indirect, from the zone-boundary point k = (0.5, 0, 0) to Γ. The least direct gap lies at Γ. Here k is in the reciprocal axes of the conventional cell."]}, "run_times": {"relaxation_and_ground_state": ["The learned potential PET-MAD, first guess at the structure, which DFT may not use (60 atoms): 15 s on 4 vCPUs (Intel Xeon).", "r²SCAN single point, 2 runs (60 atoms): 18 s (12 k-points, spin-polarised) and 27 s (54 k-points) on 16 vCPUs (AMD EPYC).", "r²SCAN relaxation (60 atoms, 12 k-points, 7 steps): 21 s on 16 vCPUs (AMD EPYC).", "r²SCAN single point with band energies, 3 runs (60 atoms, 12 k-points): from 19 s (bands at 11 k-points) to 43 s (bands at 55 k-points) on 16 vCPUs (AMD EPYC), summing to 84 s.", "Together these used 41 vCPU-minutes."]}}